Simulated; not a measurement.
{"formula": "SbSeI", "space_group": "Pnma", "property": "the optical frequencies, with the atoms that move in each", "method": {"name": "lattice dynamics at Γ, starting from the crystal as relaxed in r²SCAN-L", "program": "VASP 6.6.1", "run_in": "r²SCAN-L", "as_run": ["VASP calculated the vibrations at Γ from displacements in r²SCAN-L, for the relaxed crystal."], "in_general": "The harmonic frequencies at the zone centre of the primitive cell are calculated in the ground state's own method and magnetic order, for a metal or an insulator. They leave out the longitudinal shift, anharmonicity and the rest of the zone, so they can't show that a crystal is stable. Against 15 or more crystals' measurements, r²SCAN's and HSE06's highest frequency was typically 2 or 3% off, more if soft. Our DFT code gives the force constants, or VASP the forces on displaced atoms, from which our own scripts take them. The scripts impose the crystal's symmetry and the acoustic sum rule, and find the modes."}, "notes": ["VASP calculated the vibrations at Γ from displacements in r²SCAN-L, for the relaxed crystal."], "caution": "Some of these results are doubtful; see the notes after them.", "values": {"lowest_optical_vibration_at_Γ_in_cm⁻¹": 16, "highest_vibration_at_Γ_without_the_longitudinal_shift_in_cm⁻¹": 215}, "structure": {"cell": {"a": 9.033, "b": 4.171, "c": 10.82}, "sites": [["Sb", "4c", 0.1066, 0.25, 0.1293], ["Se", "4c", 0.3364, 0.25, 0.4596], ["I", "4c", 0.023, 0.25, 0.6805]], "relaxed_in": "r²SCAN-L", "starting_structure": "a measured one from the Crystallography Open Database"}, "notes_on_the_results": {"notes": ["Optical vibrations at Γ in cm⁻¹, each with the element that has the largest share of its kinetic energy: 16 (72% Sb), 21 (56% Sb), 26 (46% I), 35 (71% I), 37 (99% Sb), 37 (70% I), 40 (77% I), 41 (57% Sb), 45 (99% Sb), 52 (94% I), 57 (68% I), 60 (62% I), 62 (95% I), 63 (56% I), 64 (97% I), 91 (44% Sb), 97 (56% I), 99 (51% Sb), 101 (59% I), 114 (38% Sb), 117 (78% Se), 117 (75% Se), 120 (45% Se), 127 (96% Se), 129 (96% Se), 162 (61% Se), 171 (61% Se), 174 (56% Se), 176 (53% Sb), 206 (70% Se), 210 (70% Se), 213 (58% Se), 215 (59% Se). In a polar crystal these are the transverse frequencies.", "The lowest frequency is too near zero to tell whether the crystal would distort, since for such a vibration a real one under 20 cm⁻¹ can't be told from an imaginary one.", "Each element's frequency in cm⁻¹, if one of its atoms moved in every primitive cell, all in step, with the other atoms held, as a root mean square over sites and directions: Sb 110, Se 145 and I 67. The root mean square of all the frequencies at Γ, with the three acoustic ones as zero, is 112 cm⁻¹."], "on_the_method": {"caveats": ["The lowest frequency is too near zero to tell whether the crystal would distort, since for such a vibration a real one under 20 cm⁻¹ can't be told from an imaginary one."]}}, "run_times": {"this_calculation": ["VASP, r²SCAN-L forces in one displaced cell for Γ phonons, 12 runs (12 atoms, 40 k-points): 3.8 to 11 min each on 16 vCPUs (AMD EPYC), summing to 72 min."]}}